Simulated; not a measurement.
{"formula": "La5MgIn3", "space_group": "P6_3/mcm", "property": "relaxed structure and formation energy", "method": {"name": "r²SCAN", "program": "dft", "known_error": "On alloys and other crystals with few anions or none in our tests, it missed measured formation enthalpies by 0.05 eV per atom and volumes by 1.5% on average. Its competing phases and elements may have used any of our builds. Put on one zero, their energies agreed within 0.13 meV per atom in nine of ten, but about one magnetic run in fifty ended in another state."}, "notes": ["A learned potential took the relaxation's first steps, and DFT finished it. No distortion of lower symmetry was looked for, except any that an order of spins or orbitals brings, so the crystal may be unstable against one.", "The hull is built from a list of measured and predicted phases of these elements, in the same method. Most of those were relaxed by a learned potential and then loosely by DFT, which in a few left the potential's cell as it was.", "The states at the Fermi level are averaged over about 0.1 eV.", "A label such as La1 counts that element's sites, in the structure's order.", "The formation energy is relative to double hcp La, hcp Mg and tetragonal In.", "Our list of phases has no other structure of this formula, so none was compared."], "caution": "Some of these results are doubtful; see the notes after them.", "values": {"formation_energy_eV_per_atom": -0.471, "energy_above_hull_meV_per_atom": 40, "cohesive_energy_eV_per_atom": 3.64, "band_gap_eV": 0.0, "states_at_fermi_level_per_eV_per_atom": 0.72, "unenhanced_sommerfeld_coefficient_mJ_per_K2_per_mol_of_atoms": 1.7, "density_g_per_cm3": 6.12, "volume_Å3_per_atom": 32.05, "magnetic_order": "antiferromagnetic", "kind_of_order_is_decided_in_this_method": true, "net_moment_μB_per_formula_unit": 0.0, "dimensions_of_bonding": 3, "is_polar": false, "nearest_neighbours_Å": {"La–In": 3.25, "La–La": 3.47, "Mg–Mg": 3.47}, "neighbours": {"La1": "8 La (2 at 3.47 and 6 at 3.79 Å) and 6 In at 3.64 Å", "La2": "5 In (2 at 3.25, 1 at 3.33 and 2 at 3.48 Å), 2 Mg at 3.52 Å and 4 La at 3.79 Å", "Mg": "2 Mg at 3.47 Å and 6 La at 3.52 Å", "In": "9 La at 3.25 to 3.64 Å"}, "shortest_distances_of_other_pairs_Å": {"Mg–In": 3.82}, "lowest_mixture_of_other_formulas": [{"formula": "La5In3", "space_group": "I4/mcm", "share_of_atoms": 0.444, "formation_energy_eV_per_atom": -0.547, "structure_is_by_analogy": true}, {"formula": "LaMgIn", "space_group": "P-62m", "share_of_atoms": 0.333, "formation_energy_eV_per_atom": -0.542, "structure_is_by_analogy": true}, {"formula": "La3In", "space_group": "P6_3/mmc", "share_of_atoms": 0.222, "formation_energy_eV_per_atom": -0.392, "structure_is_by_analogy": true}], "energy_above_that_mixture_meV_per_atom": 40}, "structure": {"cell": {"a": 9.801, "c": 6.934}, "sites": [["La", "4d", "1/3", "2/3", 0], ["La", "6g", 0.3126, 0, 0.25], ["Mg", "2b", 0, 0, 0], ["In", "6g", 0.6523, 0, 0.25]], "relaxed_in": "r²SCAN", "before_relaxation": {"source": "a calculated one from the Alexandria database", "space_group": "P6_3/mcm", "cell": {"a": 9.803, "c": 6.897}, "sites": [["La", "4d", "1/3", "2/3", 0], ["La", "6g", 0.3099, 0, 0.25], ["Mg", "2b", 0, 0, 0], ["In", "6g", 0.6484, 0, 0.25]]}}, "notes_on_the_results": {"notes": ["The La₃In in the mixture lies 6 meV per atom below a measured form, which is in space group Pm-3m (COD 1538828).", "The relaxed crystal is itself among the listed phases, one from Alexandria.", "DFT often gives a metal weak moments that the real one lacks, so this one's may not be real."]}, "run_times": {"relaxation_and_ground_state": ["The learned potential PET-MAD, first guess at the structure, which DFT may not use (18 atoms): 8 s on 4 vCPUs (AMD EPYC).", "r²SCAN single point, 2 runs (18 atoms): 21 s (80 k-points, light settings) and 48 s (36 k-points, spin-polarised) on 4 vCPUs (AMD EPYC).", "r²SCAN single point, 14 runs (spin-polarised): from 19 s (18 atoms, 80 k-points, light settings) to 74 s (36 atoms, 48 k-points, light settings) on 16 vCPUs (AMD EPYC), summing to 10 min.", "r²SCAN relaxation (18 atoms, 96 k-points, spin-polarised, 5 steps): 55 s on 16 vCPUs (AMD EPYC).", "r²SCAN single point, 2 runs (18 atoms, 80 k-points, spin-polarised, light settings): 53 to 63 s each on 16 vCPUs (AMD EPYC).", "r²SCAN single point with band energies (18 atoms, 175 k-points, bands at 68 k-points, spin-polarised): 2.0 min on 16 vCPUs (AMD EPYC).", "Together these used 4.1 vCPU-hours."]}}